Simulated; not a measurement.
{"formula": "GaGeAsS", "space_group": "P3m1", "property": "relaxed structure and formation energy", "method": {"name": "r²SCAN+rVV10", "program": "dft", "known_error": "On layered crystals in our tests, it missed measured formation enthalpies by 0.08 eV per atom and volumes by 1.9% on average. Its competing phases and elements may have used any of our builds. Put on one zero, their energies agreed within 0.13 meV per atom in nine of ten, but about one magnetic run in fifty ended in another state."}, "notes": ["A learned potential took the relaxation's first steps, and DFT finished it. No distortion of lower symmetry was looked for, except any that an order of spins or orbitals brings, so the crystal may be unstable against one.", "The hull is built from a list of measured and predicted phases of these elements, in the same method. Most of those were relaxed by a learned potential and then loosely by DFT, which in a few left the potential's cell as it was.", "Our list of phases has no other structure of this formula, so none was compared.", "The gap in r²SCAN+rVV10 is typically 20 to 30% too narrow, by our tests."], "values": {"formation_energy_eV_per_atom": -0.39, "energy_above_hull_meV_per_atom": 42, "cohesive_energy_eV_per_atom": 3.7, "band_gap_eV": 1.15, "gap_is_direct": false, "least_direct_gap_eV": 1.16, "density_g_per_cm3": 4.49, "volume_Å3_per_atom": 23.08, "magnetic_order": "none", "dimensions_of_bonding": 2, "is_polar": true, "nearest_neighbours_Å": {"Ga–S": 2.36, "Ge–As": 2.42}, "neighbours": {"Ga": "3 S at 2.36 Å and 1 Ge at 2.43 Å [GaS₃Ge tetrahedron, angles 103 to 115°]", "Ge": "3 As at 2.42 Å and 1 Ga at 2.43 Å [GeAs₃, with angles of 100°]", "As": "3 Ge at 2.42 Å", "S": "3 Ga at 2.36 Å"}, "shortest_distances_of_other_pairs_Å": {"Ga–Ga": 3.7, "Ge–Ge": 3.7}, "lowest_mixture_of_other_formulas": [{"formula": "Ga2S3", "space_group": "Cc", "share_of_atoms": 0.417, "formation_energy_eV_per_atom": -0.816, "structure_is_from": "the Materials Project"}, {"formula": "GeAs", "space_group": "C2/m", "share_of_atoms": 0.333, "formation_energy_eV_per_atom": -0.056, "structure_is_from": "the Materials Project"}, {"formula": "GaAs", "space_group": "F-43m", "share_of_atoms": 0.167, "formation_energy_eV_per_atom": -0.441, "structure_is_from": "the Materials Project"}, {"formula": "Ge", "share_of_atoms": 0.083}], "energy_above_that_mixture_meV_per_atom": 42}, "structure": {"cell": {"a": 3.701, "c": 7.781}, "sites": [["Ga", "1a", 0, 0, 0], ["Ge", "1a", 0, 0, 0.3117], ["As", "1b", "1/3", "2/3", 0.4587], ["S", "1c", "2/3", "1/3", 0.8719]], "relaxed_in": "r²SCAN+rVV10", "before_relaxation": {"source": "a calculated one from the Alexandria database", "space_group": "P3m1", "cell": {"a": 3.747, "c": 8.53}, "sites": [["Ga", "1a", 0, 0, 0], ["Ge", "1a", 0, 0, 0.2887], ["As", "1b", "1/3", "2/3", 0.426], ["S", "1c", "2/3", "1/3", 0.8812]]}}, "notes_on_the_results": {"notes": ["Through its 3 S, Ga shares corners with 6 Ga (Ga–S–Ga 103°). Through its 3 As, Ge shares corners with 6 Ge (Ge–As–Ge 100°).", "The strongest bonds, judged by their lengths, form layers, and the shortest contact between those is As–S at 3.86 Å.", "The formation energy is relative to α-Ga, diamond Ge, grey As and orthorhombic S₈.", "No moments survive from a start with parallel spins.", "The band gap is indirect, from a point near k = (0.03, 0.01, 0.5) to M. The least direct gap lies at A. Here k is in the reciprocal axes of the conventional cell."]}, "run_times": {"relaxation_and_ground_state": ["The learned potential PET-MAD, first guess at the structure, which DFT may not use (4 atoms): 7 s on 4 vCPUs (AMD EPYC).", "r²SCAN+rVV10 single point (4 atoms, 108 k-points, spin-polarised): 11 s on 4 vCPUs (AMD EPYC).", "r²SCAN+rVV10 relaxation, 2 runs (4 atoms): 12 s (108 k-points, 8 steps) and 20 s (500 k-points, 7 steps) on 4 vCPUs (AMD EPYC).", "r²SCAN+rVV10 single point with band energies, 3 runs (4 atoms, 108 k-points): from 6 s (bands at 8 k-points) to 8 s (bands at 70 k-points) on 4 vCPUs (AMD EPYC), summing to 21 s.", "Together these used 4.7 vCPU-minutes."]}}